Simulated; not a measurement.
{"film": "amorphous InGaZnO₄ of low density (5.53 g/cm³)", "defect": "an oxygen vacancy", "method": "Plane-wave PAW DFT in VASP 6.6.1, with the potentials In_d, Ga_d_GW, Zn, O and H, at 450 eV, in a periodic amorphous cell of about 72 metal atoms, made self-consistent at the one k-point (¼, ¼, ¼). Each run begins with a rough one in PBEsol, which in a charged cell gives a BRMIX warning, as it starts from neutral atoms. Every run is a single point at a structure that r²SCAN relaxed in our DFT code, in a cell that a learned potential had quenched. A defect's structure is a minimum from a search about one site. It needn't be the lowest there, nor its charge the stable one. The cell has one defect for about 100 O, and a uniform background cancels any charge. Its O are matched to the perfect film's by the least movement, which also names any vacant site, and a distance from the defect is from the nearest of that site and its H. r²SCAN and LAK are meta-GGAs, and HSE06 is a screened hybrid. A shift is a core electron's binding energy, as XPS sees it, less its element's mean in the perfect cell. An initial-state shift has no hole, and is that of the depth of r²SCAN's 1s level, for the metals too. A shift with the hole comes from the cost in total energy of taking an electron from one atom's O 1s, In 3d, Ga 2p or Zn 2p shell and out of the cell, while the valence electrons relax, without spin, and the atoms and the other core electrons are held. That cost less the 1s level's depth is set against its mean over eight O, or two atoms of that metal, drawn at random from the perfect cell, and the difference is added to the initial-state shift. A defect's cell is aligned with the perfect one on the levels of the half of the atoms that lie furthest from the defect. The atoms described are any hydroxyl's O, the nearest metal to any H on metal and, where electrons are trapped, the nearby metal or pair of metals whose spheres gain most s electrons in r²SCAN. Beside an H, those must also match the metals that hold the electrons in our DFT code. If that leaves no O or no metal, the most changed one is added, which is that within 4 Å whose 1s level the defect moves most, up or down. In, Ga and Zn count as bonded to O within 2.65, 2.35 and 2.5 Å, and to H within 2.45, 2.2 and 2.25, and H to O within 1.3.", "film's_making": "The film is modelled by 8 cubic, periodic and stoichiometric cells of 168 atoms, with no surface and no hydrogen of their own. A learned potential cooled each from a melt, at 10 K/ps from 1,900 to 700 K, in a swollen box that it then released, which left it less dense, with wider voids. r²SCAN relaxed the cells to zero pressure, though a cube keeps a shear stress of about 1 GPa, and aged them: it put a vacancy (neutral, and +2) or a proton at each O, or a hydride beside each metal atom, relaxed, undid that and relaxed again, and kept any form that was over 0.04 eV lower with no O–O or metal–metal bond. A wider search can still find lower ones. A sputtered or ALD film isn't made so, and its structure may differ.", "known_errors": "An initial-state shift can have the wrong sign beside a defect: in our first 450 or so defects, r²SCAN's hole added 0.4 to 1.0 eV at a hydroxyl, and took 0.3 to 1.0 eV from a metal with trapped electrons, 0.2 ± 0.1 from a hydride's metal and 0.1 ± 0.2 from an O beside a vacancy. Beside a charged defect that was alone, with no free carriers, the shifts would be roughly 0.2 eV higher for each positive charge and lower for each negative one, which can be 100% of them, and that isn't added. The few drawn atoms leave the zero of the shifts with a hole unsure by about 0.04 eV, or 8% of a shift of 0.5 eV. In five defects' cells, a cutoff of 600 eV or four k-points moved r²SCAN's shifts by at most 0.01 eV, or 2% of their mean size. Between gases, such shifts were within about 5% of those of PySCF with all electrons, though each metal had only two or three gases. No larger cell was tried, and no second code has repeated a film.", "lab_check": "Against hydroxyls' measured O 1s shifts in eight crystalline hydroxides and oxyhydroxides, r²SCAN's were 14% (0.16 eV) off on average, mostly too small, which passes our bar of 25%. LAK's and HSE06's were 12% off. In amorphous InGaZnO₄, ZnGa₂O₄ and ZnAl₂O₄, seven separations of O 1s from a metal's line, less the same in that metal's own oxide, were 92% (0.23 eV) off in r²SCAN, which misses that bar, though the sources themselves scatter by 0.1 to 0.3 eV. The shifts of metal–metal bonds in GaSe and InSe had the right sign and were 33% too small, but are too few for a test. No shift at a vacancy or a hydride was checked.", "series": "XPS shifts: oxygen vacancies in amorphous InGaZnO₄ of low density (5.53 g/cm³)", "cell": {"name": "cell 5, site 152", "atoms_with_no_defect": "In24 Ga24 Zn24 O96", "side_Å": 13.09, "film's_density_g/cm³": 5.53}, "charge": "+2", "metals_about_the_vacant_site_in_the_perfect_film": "In2Zn2", "atoms_within_4_Å_of_the_defect_or_described_below,_by_their_numbers_in_this_cell,_xyz_in_Å": "the vacant site: 0.00 0.00 0.00; O 107: -0.10 -0.91 -1.49; In 1: 1.83 -0.38 -0.61; O 140: 1.55 1.57 0.33; Zn 60: -0.55 -2.43 -0.17; In 7: -1.56 -0.54 1.98; O 106: -2.38 -1.45 0.05; O 81: 2.41 -0.58 1.52; O 84: -0.37 -2.29 1.90; O 154: -0.20 0.55 3.01; O 119: 1.62 -2.64 -0.27; Zn 54: 0.60 3.04 -0.44; Zn 56: -2.79 -0.53 -1.61; O 142: -2.70 1.16 1.46; In 5: 1.56 1.51 2.54; O 76: 0.62 2.36 -2.28; O 115: -2.83 1.43 -1.56; Ga 38: -0.20 -1.91 -3.04; Ga 26: -2.75 2.33 0.10; O 164: -1.32 3.44 -0.31; In 9: 1.87 -2.63 1.90; In 6: -1.37 2.60 -2.70; O 126: 3.55 -0.19 -1.81", "about_this_form": ["The film doesn't go back once this defect is undone, so its changes include a lasting rearrangement."], "atoms": [{"line": "O 1s of atom 107", "is": "the most changed O within 4 Å", "neighbours_(and_how_many_O_each_metal_has)": "Ga at 1.85 Å (4 O), Zn at 2.06 Å (5 O), In at 2.18 Å (5 O)", "from_the_defect_Å": 1.74, "in_the_perfect_film": "Ga at 1.80 Å (4 O), Zn at 1.88 Å (4 O), Zn at 1.95 Å (5 O)", "moved_from_there_Å": 1.25, "initial-state_shift_in_r²SCAN_eV": 0.34, "of_which_the_change_from_the_perfect_film_eV": 0.69, "shift_with_the_hole_eV": {"r²SCAN": 0.03, "LAK": 0.03, "HSE06": 0.06}}, {"line": "In 3d of atom 7", "is": "the most changed metal within 4 Å", "neighbours": "O at 2.03, 2.11, 2.12, 2.28 and 2.32 Å; nearest metal Ga at 2.98 Å", "from_the_defect_Å": 2.58, "in_the_perfect_film": "O at 2.03, 2.09, 2.15, 2.15 and 2.27 Å; nearest metal Zn at 2.99 Å", "moved_from_there_Å": 0.67, "initial-state_shift_in_r²SCAN_eV": 0.69, "of_which_the_change_from_the_perfect_film_eV": 0.67, "shift_with_the_hole_eV": {"r²SCAN": 0.58, "LAK": 0.63, "HSE06": 0.62}}], "other_atoms_within_4_Å": {"columns": "the atom (and its neighbours), its distance from the defect in Å, its initial-state shift in r²SCAN, and the change in that from the perfect film, in eV", "rows": ["In 1 (5 O) 1.96 0.61 0.26", "O 140 (In2Zn2) 2.23 0.08 0.17", "Zn 60 (5 O) 2.50 -0.22 0.05", "O 106 (InGaZn2, was In2GaZn) 2.78 0.50 0.10", "O 81 (In4) 2.91 -0.16 0.29", "O 84 (In3Zn, was In4) 3.00 0.21 0.64", "O 154 (In3) 3.07 -0.20 0.41", "O 119 (In2GaZn) 3.11 0.13 -0.32", "Zn 54 (4 O) 3.13 0.33 0.10", "Zn 56 (3 O, was 4 O) 3.27 0.91 0.55", "O 142 (InGa2) 3.28 0.36 -0.16", "In 5 (6 O) 3.34 -0.19 0.20", "O 76 (InGaZn) 3.34 -0.01 -0.13", "O 115 (In2GaZn) 3.53 0.69 -0.17", "Ga 38 (4 O) 3.60 0.14 0.34", "Ga 26 (4 O) 3.61 0.36 -0.16", "O 164 (InGaZn2, was GaZn2) 3.70 0.79 -0.06", "In 9 (6 O) 3.74 0.08 0.32", "In 6 (6 O, was 5 O) 3.99 0.39 -0.39", "O 126 (In2Ga) 3.99 0.08 -0.17"]}, "initial-state_shifts_in_r²SCAN_of_the_cell's_95_O": {"mean_change_from_the_perfect_film_of_the_12_within_4_Å_eV": 0.11, "greatest_eV": {"here": 0.81, "at_the_same_sites_in_the_perfect_film": 0.98}, "number_over_+0.8_eV": {"here": 1, "at_the_same_sites_in_the_perfect_film": 4}}, "rough_addition_to_the_shifts_beside_the_defect_if_it_were_alone,_with_no_background_or_free_carriers,_as_a_point_charge_in_the_film's_calculated_static_permittivity_eV": 0.47, "mean_seconds_for_one_hole_on_16_vCPUs,_with_the_last_two_starting_from_r²SCAN's_orbitals": {"the start in PBEsol": 248, "r²SCAN": 394, "LAK": 546, "HSE06": 2868}, "run_times": ["r²SCAN ground state, with core levels and field gradients, in VASP, 2 runs (167 to 168 atoms): 539 to 653 s each on 16 vCPUs (Intel Xeon).", "single points with a core hole in r²SCAN, then LAK, then HSE06, in VASP, 2 runs (167 atoms): 3,878 to 4,237 s each on 16 vCPUs (AMD EPYC, Intel Xeon).", "LAK ground state, with core levels and field gradients, in VASP (167 atoms): 760 s on 16 vCPUs (Intel Xeon).", "HSE06 ground state, with core levels and field gradients, in VASP (167 atoms): 2,403 s on 16 vCPUs (Intel Xeon)."]}